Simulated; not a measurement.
{"formula": "RuAsP", "space_group": "Pmn2_1", "property": "Raman spectrum", "method": {"name": "harmonic modes at Γ, from force constants, Born charges and Raman tensors by perturbation theory in r²SCAN, with Placzek's formula for a powder's areas at 532 nm and 300 K, off resonance", "program": "The DFT code, with our own scripts for the modes, their symmetries and their areas", "known_error": "In our tests on 40 insulators, half of 110 measured Raman lines were met within 1.4%, and nine in ten within 7%; the line of largest area was the one that is measured strongest in 8 of 10 crystals (whose spectra we took from memory), and no efficiency was set against a measured one."}, "notes": ["Strongest means of largest area. Widths aren't calculated, and a narrow line may stand taller.", "Only a few kinds of bond are examined in naming a mode's motion, so it may also stretch others.", "Stability away from Γ wasn't calculated."], "caution": "Some of these results are doubtful; see the notes after them.", "structure": {"cell": {"a": 2.946, "b": 6.063, "c": 5.273}, "sites": [["Ru", "2a", 0, 0.236, 0], ["As", "2a", 0, 0.6229, 0.1542], ["P", "2a", 0, 0.8838, 0.8204]], "relaxed_in": "r²SCAN", "starting_structure": "a calculated one from the Open Quantum Materials Database"}, "values": {"lines_allowed_by_symmetry": 15, "strongest_line_cm-1": 259, "strongest_line_percent_of_area": 33, "strongest_line_efficiency_1e-9_per_cm_per_sr": 4800, "total_efficiency_1e-9_per_cm_per_sr": 15000, "lines": [{"frequency_cm-1": 141, "symmetry": "A2", "area_percent_of_strongest": "<1", "kinetic_energy_and_motion": "As 97%"}, {"frequency_cm-1": 171, "symmetry": "B1", "area_percent_of_strongest": 7, "kinetic_energy_and_motion": "As 64%, Ru 27%"}, {"frequency_cm-1": 180, "symmetry": "B2", "area_percent_of_strongest": 2, "kinetic_energy_and_motion": "As 54%, Ru 34%"}, {"frequency_cm-1": 190, "symmetry": "A2", "area_percent_of_strongest": 1, "kinetic_energy_and_motion": "Ru 97%"}, {"frequency_cm-1": 201, "symmetry": "A1", "area_percent_of_strongest": 5, "kinetic_energy_and_motion": "As 60%, Ru 34%"}, {"frequency_cm-1": 227, "symmetry": "A1", "area_percent_of_strongest": 79, "kinetic_energy_and_motion": "Ru 73%, As 25%"}, {"frequency_cm-1": 228, "symmetry": "B2", "area_percent_of_strongest": 10, "kinetic_energy_and_motion": "Ru 64%, As 34%"}, {"frequency_cm-1": 259, "symmetry": "A2", "area_percent_of_strongest": 24, "kinetic_energy_and_motion": "P 97%; stretches Ru–P"}, {"frequency_cm-1": 259, "symmetry": "A1", "area_percent_of_strongest": 100, "kinetic_energy_and_motion": "As 66%, Ru 34%"}, {"frequency_cm-1": 276, "symmetry": "B1", "area_percent_of_strongest": 22, "kinetic_energy_and_motion": "P 75%, Ru 25%; stretches Ru–P"}, {"frequency_cm-1": 285, "symmetry": "B2", "area_percent_of_strongest": 8, "kinetic_energy_and_motion": "As 54%, Ru 46%"}, {"frequency_cm-1": 368, "symmetry": "A1", "area_percent_of_strongest": 28, "kinetic_energy_and_motion": "P 89%; stretches As–P"}, {"frequency_cm-1": 393, "symmetry": "A1", "area_percent_of_strongest": 14, "kinetic_energy_and_motion": "P 88%; stretches Ru–P"}, {"frequency_cm-1": 400, "symmetry": "B2", "area_percent_of_strongest": 5, "kinetic_energy_and_motion": "P 83%, As 15%; stretches As–P"}, {"frequency_cm-1": 453, "symmetry": "B2", "area_percent_of_strongest": "<1", "kinetic_energy_and_motion": "P 88%; stretches Ru–P"}], "optical_modes_by_where_symmetry_allows_them": {"Raman": "3A2", "Raman and infrared": "5A1 + 2B1 + 5B2"}, "mean_electronic_permittivity": 18.85}, "ground_state": {"method": "r²SCAN", "program": "dft", "energy_above_hull_meV_per_atom": 6, "magnetic_order": "none"}, "notes_on_the_results": {"notes": ["The line at 227 cm⁻¹ is 79% as strong as the strongest, so the calculation's error could make them change places.", "A spectrum might not resolve the strongest and the line at 258.9 cm⁻¹. As one line, they would have an efficiency of 6011 × 10⁻⁹ per cm and steradian, but only vibrations that symmetry makes equal count as one line here.", "In the vibration at 259 cm⁻¹, with the largest move of an atom taken as 0.1 Å, the first-order changes of length include −0.01 to +0.04 Å for Ru–P (2.34 to 2.36 Å long, and changing most at 2.36), +0.03 Å for As–P (2.37 Å long) and −0.13 to +0.09 Å for Ru–As (2.48 to 2.50 Å long).", "With a least direct gap of only 0.98 eV in r²SCAN, the Raman strengths are rough, and in our test a gap of 1.2 eV gave ZnO the wrong strongest line. They grow fast as a gap narrows, so any error in the gap shows in them, and a laser of 2.33 eV that is near the real gap, or above it, gives other strengths, by resonance.", "Polar modes are given at their transverse frequencies, with only the Raman area that is scattered within about 15 cm⁻¹ of those. Their longitudinal and oblique waves scatter at other frequencies, up to 464 cm⁻¹, and are left out of the lines, the total and the shares.", "The remaining notes are on the crystal's structure and ground state.", "In r²SCAN, a gap as narrow as this crystal's is often half the real one, or less."]}, "run_times": {"this_property": ["r²SCAN DFPT Γ-point phonons, permittivity and Born charges with their ground state (6 atoms, 240 k-points, further k-points of its own for the field's response): 24 s on 16 vCPUs (AMD EPYC).", "r²SCAN DFPT Raman tensors and χ⁽²⁾ with their ground state (6 atoms, 160 k-points, 504-point k-mesh for the density and further k-points of its own for the field's response): 4.9 min on 16 vCPUs (Intel Xeon).", "Together these used 84 vCPU-minutes."]}}